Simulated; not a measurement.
{"series": "Exchange of hydroxide, oxide or water for HF, to give Sb(III) with n × fluoride, at a net charge of 0", "what_changes": "the number of ligands, n", "about": "These values are gathered from the members' own records, and the series may have further members that aren't given here. A pair of members is compared in the methods that have both. The methods disagree on it if two put it in opposite orders, each by more than any stated margin, and it's otherwise too close to tell if one is within that margin. Signs are counted likewise. A percentage is null where the mean size is within the margin. Agreement between methods doesn't show that they're right.", "quantities": [{"quantity": "log₁₀ K of exchange, with 12 outer waters", "methods_and_checks": ["Single points in def2-TZVPD and SMD water, with any CCSD(T) in a local approximation (DLPNO) and near its basis limit, on B3LYP-D4's structures and vibrations of the lowest forms that a learned potential proposed, at 25 °C. Any CCSD(T) has ωB97M-V's outer waters. All methods share their arrangements, which scatter by about 6 kJ/mol a solute, so small differences between members may be chance. We found too few measured constants of this sort to check it. As a rough guide, this is the check of our binding constants. Against 553 binding constants that were measured, or follow from measured constants, ωB97M-V's values with 12 outer waters were 2.5 powers of ten off on average (50% of their mean size), with a mean error of +1.8."], "members": [{"member": "n = 1", "note": "[Sb(OH)₃] + HF ⇌ [SbF(OH)₂(H₂O)].", "ωB97M-V": 4.0, "PBE0-D3(BJ)": 1.9, "r²SCAN-D4": 2.2, "CCSD(T)": 2.3}, {"member": "n = 2", "note": "[SbF(OH)₂(H₂O)] + HF ⇌ [SbF₂(OH)(H₂O)₂]. Its record lists a doubt.", "ωB97M-V": 3.9, "PBE0-D3(BJ)": 2.1, "r²SCAN-D4": 2.2, "CCSD(T)": 2.4}, {"member": "n = 3", "note": "[SbF₂(OH)(H₂O)₂] + HF ⇌ [SbF₃(H₂O)₂] + H₂O. Its record lists a doubt.", "ωB97M-V": 3.7, "PBE0-D3(BJ)": 2.9, "r²SCAN-D4": 2.7, "CCSD(T)": 2.9}], "agreement": {"margin": 0.5, "all methods": {"on_each_member's_sign": {"agree": 3, "disagree": 0}, "on_each_pair's_order": {"agree": 0, "disagree": 0, "too_close_to_tell": 3}}, "PBE0-D3(BJ) against ωB97M-V": {"on_each_member's_sign": {"agree": 3, "disagree": 0}, "on_each_pair's_order": {"agree": 0, "disagree": 0, "too_close_to_tell": 3}, "mean_difference": -1.57, "mean_absolute_difference_as_percent_of_the_mean_size": 40.5, "mean_absolute_difference_in_changes_between_members_as_percent_of_their_mean_size": null}, "r²SCAN-D4 against ωB97M-V": {"on_each_member's_sign": {"agree": 3, "disagree": 0}, "on_each_pair's_order": {"agree": 0, "disagree": 0, "too_close_to_tell": 3}, "mean_difference": -1.5, "mean_absolute_difference_as_percent_of_the_mean_size": 38.8, "mean_absolute_difference_in_changes_between_members_as_percent_of_their_mean_size": null}, "CCSD(T) against ωB97M-V": {"on_each_member's_sign": {"agree": 3, "disagree": 0}, "on_each_pair's_order": {"agree": 0, "disagree": 0, "too_close_to_tell": 3}, "mean_difference": -1.33, "mean_absolute_difference_as_percent_of_the_mean_size": 34.5, "mean_absolute_difference_in_changes_between_members_as_percent_of_their_mean_size": null}}}, {"quantity": "log₁₀ K of exchange, with no outer waters", "methods_and_checks": ["Single points in def2-TZVPD and SMD water, with any CCSD(T) in a local approximation (DLPNO) and near its basis limit, on B3LYP-D4's structures and vibrations of the lowest forms that a learned potential proposed, at 25 °C. Each species' form was chosen by ωB97M-V, allowing for outer waters, and so needn't be its lowest without them, or in another method. We found too few measured constants of this sort to check it. As a rough guide, this is the check of our binding constants. Against 553 binding constants that were measured, or follow from measured constants, ωB97M-V's values with no outer waters were 9.3 powers of ten off on average (185% of their mean size), with a mean error of +9.3."], "members": [{"member": "n = 1", "note": "[Sb(OH)₃] + HF ⇌ [SbF(OH)₂(H₂O)].", "ωB97M-V": 5.3, "PBE0-D3(BJ)": 4.8, "r²SCAN-D4": 5.7, "LC-ωPBE-D3(BJ)": 5.2, "CCSD(T)": 3.6}, {"member": "n = 2", "note": "[SbF(OH)₂(H₂O)] + HF ⇌ [SbF₂(OH)(H₂O)₂]. Its record lists a doubt.", "ωB97M-V": 4.2, "PBE0-D3(BJ)": 3.9, "r²SCAN-D4": 4.6, "LC-ωPBE-D3(BJ)": 4.0, "CCSD(T)": 2.7}, {"member": "n = 3", "note": "[SbF₂(OH)(H₂O)₂] + HF ⇌ [SbF₃(H₂O)₂] + H₂O. Its record lists a doubt.", "ωB97M-V": 6.1, "PBE0-D3(BJ)": 5.8, "r²SCAN-D4": 6.5, "LC-ωPBE-D3(BJ)": 6.2, "CCSD(T)": 5.3}], "agreement": {"margin": 0.5, "all methods": {"on_each_member's_sign": {"agree": 3, "disagree": 0}, "on_each_pair's_order": {"agree": 3, "disagree": 0}}, "PBE0-D3(BJ) against ωB97M-V": {"on_each_member's_sign": {"agree": 3, "disagree": 0}, "on_each_pair's_order": {"agree": 3, "disagree": 0}, "mean_difference": -0.367, "mean_absolute_difference_as_percent_of_the_mean_size": 7.1, "mean_absolute_difference_in_changes_between_members_as_percent_of_their_mean_size": 10.5}, "r²SCAN-D4 against ωB97M-V": {"on_each_member's_sign": {"agree": 3, "disagree": 0}, "on_each_pair's_order": {"agree": 3, "disagree": 0}, "mean_difference": 0.4, "mean_absolute_difference_as_percent_of_the_mean_size": 7.7, "mean_absolute_difference_in_changes_between_members_as_percent_of_their_mean_size": 0.0}, "LC-ωPBE-D3(BJ) against ωB97M-V": {"on_each_member's_sign": {"agree": 3, "disagree": 0}, "on_each_pair's_order": {"agree": 3, "disagree": 0}, "mean_difference": -0.0667, "mean_absolute_difference_as_percent_of_the_mean_size": 2.6, "mean_absolute_difference_in_changes_between_members_as_percent_of_their_mean_size": 15.8}, "CCSD(T) against ωB97M-V": {"on_each_member's_sign": {"agree": 3, "disagree": 0}, "on_each_pair's_order": {"agree": 3, "disagree": 0}, "mean_difference": -1.33, "mean_absolute_difference_as_percent_of_the_mean_size": 25.6, "mean_absolute_difference_in_changes_between_members_as_percent_of_their_mean_size": 47.4}}}, {"quantity": "the product's shortest bond from the centre to that ligand, in Å", "methods_and_checks": ["B3LYP-D4 in C-PCM water, with no outer waters. Each species' form was chosen by ωB97M-V, allowing for outer waters, and so needn't be its lowest without them, or in another method."], "members": [{"member": "n = 1", "note": "In [SbF(OH)₂(H₂O)].", "B3LYP-D4": 2.021}, {"member": "n = 2", "note": "In [SbF₂(OH)(H₂O)₂].", "B3LYP-D4": 2.014}, {"member": "n = 3", "note": "In [SbF₃(H₂O)₂].", "B3LYP-D4": 1.984}]}]}